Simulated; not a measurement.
{"formula": "Y4SnTe3", "space_group": "Cmmm", "property": "plasma frequency and Fermi velocity", "method": {"name": "r²SCAN+rVV10", "program": "The DFT code and BoltzTraP2 26.3.1", "known_error": "In our tests on 28 metals, its plasma frequencies missed the measured ones by 13% in the median and were mostly too high, most of all in the magnets Fe and FeSn, at 1.7 and 2.6 times the measured."}, "notes": ["BoltzTraP2 interpolated the bands from 2662 irreducible k-points. The sums over the Fermi surface are at 300 K, without spin–orbit coupling. The plasma frequency is Drude's, unscreened. All electrons are taken to have one mean free path λ, which isn't calculated. Correlations that make electrons heavier are left out."], "values": {"plasma_frequency_eV": 4.06, "rms_fermi_velocity_1e5_m_per_s": 6.95, "resistivity_times_mean_free_path_1e-16_ohm_m2": 21.6, "lowest_plasma_frequency_eV": 3.99, "highest_plasma_frequency_eV": 4.16, "resistivity_times_mean_free_path_along_best_axis_1e-16_ohm_m2": 21.1, "resistivity_times_mean_free_path_along_worst_axis_1e-16_ohm_m2": 22.0}, "structure": {"cell": {"a": 8.735, "b": 12.336, "c": 4.359}, "sites": [["Y", "4g", 0.2615, 0, 0], ["Y", "4j", 0, 0.2568, 0.5], ["Sn", "2c", 0.5, 0, 0.5], ["Te", "2d", 0, 0, 0.5], ["Te", "4e", 0.25, 0.25, 0]], "relaxed_in": "r²SCAN+rVV10", "starting_structure": "a calculated one from the Alexandria database"}, "ground_state": {"method": "r²SCAN+rVV10", "program": "dft", "energy_above_hull_meV_per_atom": 4, "magnetic_order": "none"}, "notes_on_the_results": {"notes": ["The plasma frequency is 4.16 eV along b, 4.02 along c and 3.99 along a, with a root mean square of 4.06. On their own k-mesh, these sums have 0.38 states per eV and atom at the Fermi level.", "The resistivity times λ is 21.1 × 10⁻¹⁶ Ω m² along b, 21.7 along a and 22.0 along c, with a harmonic mean of 21.6."]}, "run_times": {"this_property": ["r²SCAN+rVV10 single point with band energies, 10 runs (8 atoms, 224 k-points): from 9 s (bands at 65 k-points) to 34 s (bands at 1,331 k-points) on 16 vCPUs (AMD EPYC), summing to 3.2 min.", "BoltzTraP2, band interpolation and Boltzmann transport, 5 runs (8 atoms, 4 bands): from 5 s (65 irreducible k-points) to 57 s (2,662 irreducible k-points) on 4 vCPUs (AMD EPYC), summing to 84 s.", "Together these used 57 vCPU-minutes."]}}